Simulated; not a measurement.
{"formula": "InP", "space_group": "F-43m", "property": "the optical frequencies, with the atoms that move in each", "method": {"name": "lattice dynamics at Γ, starting from the crystal as relaxed in r²SCAN+D4", "program": "our DFT code", "run_in": "r²SCAN+D4", "as_run": ["Our DFT code calculated the vibrations at Γ from displacements in r²SCAN+D4, for the relaxed crystal."], "in_general": "The harmonic frequencies at the zone centre of the primitive cell are calculated in the ground state's own method and magnetic order, for a metal or an insulator. They leave out the longitudinal shift, anharmonicity and the rest of the zone, so they can't show that a crystal is stable. Against 15 or more crystals' measurements, r²SCAN's and HSE06's highest frequency was typically 2 or 3% off, more if soft. Our DFT code gives the force constants, or VASP the forces on displaced atoms, from which our own scripts take them. The scripts impose the crystal's symmetry and the acoustic sum rule, and find the modes."}, "notes": ["Our DFT code calculated the vibrations at Γ from displacements in r²SCAN+D4, for the relaxed crystal."], "values": {"lowest_optical_vibration_at_Γ_in_cm⁻¹": 300, "highest_vibration_at_Γ_without_the_longitudinal_shift_in_cm⁻¹": 300}, "structure": {"cell": {"a": 5.888}, "sites": [["In", "4a", 0, 0, 0], ["P", "4c", 0.25, 0.25, 0.25]], "relaxed_in": "r²SCAN+D4", "starting_structure": "a measured one from the Crystallography Open Database"}, "notes_on_the_results": {"notes": ["Optical vibrations at Γ in cm⁻¹: 300 (×3). Its kinetic energy is 79% P and 21% In. In a polar crystal these are the transverse frequencies.", "Each element's frequency in cm⁻¹, if one of its atoms moved in every primitive cell, all in step, with the other atoms held, as a root mean square over sites and directions: In 138 and P 266. The root mean square of all the frequencies at Γ, with the three acoustic ones as zero, is 212 cm⁻¹."]}, "run_times": {"this_calculation": ["Our DFT code, r²SCAN+D4 finite-difference Γ-point phonons with their ground state (2 atoms, 432 k-points): 6 s on 4 vCPUs (Intel Xeon)."]}}